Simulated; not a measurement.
{"what": "The passage of one Nb atom through monolayer 1T-ZrS₂ with two S vacancies, one in each face and as close as they can be.", "series": ["Metals through monolayer 1T-ZrS₂ with two S vacancies, one in each face and as close as they can be (the metal changes)", "Nb through openings in monolayer 1T-ZrS₂ (the opening changes)", "Nb through sheets with two chalcogen vacancies, one in each face and as close as they can be (the sheet changes)"], "method": "Plane-wave PAW DFT in our DFT code, with a smooth cutoff about 330 eV, Gaussian smearing of 0.01 eV, a dipole correction and a search for lower electronic states at each minimum and top. Structures, and every value that names no other method, are from r²SCAN+rVV10 on Γ alone, at its own lattice constant. The values of HSE06+rVV10, rev-vdW-DF2, RPBE are single points at those structures, and not their own minima or saddles. HSE06's rVV10 has our DFT code's own fitted damping. RPBE has no dispersion. Each value under energies includes the change that r²SCAN+rVV10 gave on a Γ-centred 3×3 k-mesh. The periodic cell is neutral, with one guest, and the sheet free-standing, with no substrate, metal film or field. Energies are static, with no zero-point or thermal terms, and with collinear spin and no spin–orbit coupling.", "search": "The learned potential PET-MAD-S 1.6 proposed the structures: it dropped the atom on up to ten spots of each face (or of one, where they're alike) and put it at 16 random places in the sheet, all within 3.4 Å of the defect's middle, and relaxed 14 ways through, of which 3 had their minima relaxed in DFT. The minima and tops given here were then relaxed in r²SCAN+rVV10, with every atom free and the cell fixed, the tops by a climbing elastic band. The atom was also dropped into the widest channel in r²SCAN+rVV10 itself. The path is the lowest over all those hops, which may be joined through copies by symmetry. Hops that looked far lower than the highest weren't climbed. No path was tried on which the atom stays behind in place of one of the sheet's, so a lower route may exist. Bands were split at their relaxed dips, which then count as stops.", "lab_check": "The barriers are unchecked, as we found no measured one for a metal's passage through a known opening. Against related measurements, mostly on supported sheets or bulk crystals, r²SCAN+rVV10 missed two of our marks. Taking a top under the free atom's energy plus 0.3 eV as passable, it gave 4 of 5 reported outcomes (3 of them inferred with DFT's help), but not the only one that was blocked, Au at bilayer silica. For K on graphene it gave a binding 46% (0.46 eV) stronger, and a height just over 7% lower, than those on graphite, against marks of 25% and 7%. It met our marks on 6 bond lengths in graphene's holes (1.2% off on average; 4 are EXAFS fits of N-doped carbon powders) and on adatoms' sites and magnetism (5 of 6 right, but not Co's site).", "known_errors": "The search can miss a lower path or minimum. A second one, with other random starts and twice the effort, moved 5 of 58 random cases' barriers by over 0.1 eV: one down by 0.4 eV (53%), and four up by 8 to 14%. Another learned potential led DFT to a barrier over 0.1 eV lower in 2 of 27 (by 4 to 5%), and to such a deeper minimum in 1 of 28 (by 7% of its binding). Cells about twice as large moved 10 barriers by 0.05 eV on average (1.5% of their mean, but 45% of the smallest), and their binding energies by up to 7%, though the cases that depend most on the k-mesh weren't among them. In 4 cases VASP, on the same structures, differed by up to 0.02 eV in the barrier (at most 8%) and up to 0.13 eV in the binding energy (29% of that one).", "definitions": "A minimum counts if the guest has pulled none of the sheet's atoms from its place and lies within 4.2 Å of the defect's axis, or else only where no other was found. A landing is the lowest such one that an atom dropped from that side relaxed into, which can lie within the sheet, or at which the proposed paths stopped at over 1.9 Å from the middle on that side, if the way from there has the same top. A barrier is the path's top over that landing, so it leaves out the energy to get away again afterwards. The binding energy is the free atom's and the empty sheet's, less that of the deepest minimum that counts, which needn't lie on the path. A height is over the sheet's middle plane, as that lies about the atom. The solid metal is bcc Nb. A stop at which one of the sheet's atoms has crossed to the other face is no landing.", "empty_sheet": {"cell": "Zr16S30", "unstrained_lattice_constant_A": 3.678, "faces_are_alike": true, "widest_straight_channel_radius_to_the_nuclei_A": 2.24, "cell_moment_muB": {"r²SCAN+rVV10": 2.0, "HSE06+rVV10": 2.0, "rev-vdW-DF2": 2.0, "RPBE": 2.0}, "about_the_moments": "On the finer k-mesh r²SCAN+rVV10 gives the cell 2.22 μB, so these moments, and the splitting of any levels, come partly from the coarser one.", "highest_filled_and_lowest_empty_level_from_the_upper_vacuum_eV": {"r²SCAN+rVV10": [-5.22, -5.12], "HSE06+rVV10": [-5.25, -4.98]}, "about": "This is the lowest form that was found from starts near the plain cut. One whose atoms have hopped to other sites could be lower.", "largest_move_as_the_opening_relaxed_A": 0.41}, "free_atom_moment_muB": {"r²SCAN+rVV10": 5.0, "HSE06+rVV10": 5.0, "rev-vdW-DF2": 5.0, "RPBE": 5.0}, "energies": {"barrier_from_above_eV": {"r²SCAN+rVV10": 1.42, "HSE06+rVV10": 1.35, "rev-vdW-DF2": 1.48, "RPBE": 1.58}, "top_over_the_free_atom_eV": {"r²SCAN+rVV10": -3.69, "HSE06+rVV10": -3.89, "rev-vdW-DF2": -4.26, "RPBE": -3.31}, "top_over_the_deepest_minimum_eV": {"r²SCAN+rVV10": 1.65, "HSE06+rVV10": 1.58, "rev-vdW-DF2": 1.75, "RPBE": 1.79}, "top_over_the_solid_metal_eV": {"r²SCAN+rVV10": 3.07}, "deepest_minimum_over_an_adatom_on_the_perfect_sheet_eV": {"HSE06+rVV10": -0.46, "rev-vdW-DF2": -0.22, "RPBE": -0.19}, "top_over_an_adatom_on_the_perfect_sheet_eV": {"r²SCAN+rVV10": 1.31, "HSE06+rVV10": 1.12, "rev-vdW-DF2": 1.53, "RPBE": 1.6}}, "rates": {"about": "log₁₀ of the passages a second of an atom at the upper landing, by Arrhenius's law with an assumed, and not calculated, attempt frequency of 10¹³ per second. It leaves out getting away on the far side, and the atom's leaving by easier ways.", "at_100_C": {"r²SCAN+rVV10": -6.2, "HSE06+rVV10": -5.2, "rev-vdW-DF2": -7.0, "RPBE": -8.3, "spread_in_decades": 3.1}, "at_400_C": {"r²SCAN+rVV10": 2.4, "HSE06+rVV10": 2.9, "rev-vdW-DF2": 1.9, "RPBE": 1.2, "spread_in_decades": 1.7}}, "landing_from_above": {"height_A": 2.01, "nearest_neighbours_A": {"S": [2.42, 2.47, 2.63], "Zr": [2.72, 2.88, 3.26]}, "guest_hirshfeld_moment_muB": 0.77, "guest_bader_charge_e": 0.63, "sheet_bonds_opened": ["S–Zr from 2.64 to 4.32 Å"], "sheet_bonds_made": ["S–Zr from 4.62 to 2.61 Å"], "largest_move_of_a_sheet_atom_A": 1.82, "cell_moment_muB": {"r²SCAN+rVV10": 1.0, "HSE06+rVV10": 1.0, "rev-vdW-DF2": 1.0, "RPBE": 1.0}, "highest_filled_and_lowest_empty_level_from_the_upper_vacuum_eV": {"r²SCAN+rVV10": [-4.99, -4.75], "HSE06+rVV10": [-5.09, -4.61]}}, "deepest_minimum": {"height_A": -2.08, "nearest_neighbours_A": {"S": [2.35, 2.38, 2.39], "Zr": [2.92, 2.93, 2.99]}, "guest_hirshfeld_moment_muB": 0.1, "guest_bader_charge_e": 0.81, "sheet_bonds_opened": ["S–Zr from 2.64 to 4.67 Å"], "sheet_bonds_made": ["S–Zr from 4.62 to 2.63 Å"], "largest_move_of_a_sheet_atom_A": 3.38, "cell_moment_muB": {"r²SCAN+rVV10": 1.0, "HSE06+rVV10": 1.0, "rev-vdW-DF2": 1.0, "RPBE": 1.0}, "highest_filled_and_lowest_empty_level_from_the_upper_vacuum_eV": {"r²SCAN+rVV10": [-5.22, -5.08], "HSE06+rVV10": [-5.3, -4.94]}}, "top_of_the_path": {"height_A": -0.18, "nearest_neighbours_A": {"S": [2.44, 2.51, 2.52], "Zr": [2.91, 2.95, 2.98]}, "guest_hirshfeld_moment_muB": 1.99, "guest_bader_charge_e": 0.72, "sheet_bonds_made": ["S–Zr from 4.22 to 2.79 Å"], "largest_move_of_a_sheet_atom_A": 1.63, "cell_moment_muB": {"r²SCAN+rVV10": 1.0, "HSE06+rVV10": 1.0, "rev-vdW-DF2": 1.0, "RPBE": 1.0}, "about_the_moments": "On the finer k-mesh r²SCAN+rVV10 gives the cell 3.21 μB, so these moments, and the splitting of any levels, come partly from the coarser one.", "highest_filled_and_lowest_empty_level_from_the_upper_vacuum_eV": {"r²SCAN+rVV10": [-5.17, -5.01], "HSE06+rVV10": [-5.24, -4.86]}, "energy_of_bending_the_sheet_alone_eV": 1.58}, "path": {"about": "From above to below, in r²SCAN+rVV10, without the finer mesh. Energies count from the landing from above, and the images' include the smearing's entropy.", "steps": [{"minimum_eV": 0.0, "height_A": 2.01, "nearest_neighbours_A": {"S": [2.42, 2.47, 2.63], "Zr": [2.72, 2.88, 3.26]}}, {"hop": "climbed", "top_eV": 1.42, "images_height_A": [2.01, 1.84, 1.58, 1.03, 0.68, -0.18, -1.23, -1.79, -2.08], "images_eV": [0.0, 0.27, 0.42, 0.5, 1.13, 1.42, 1.04, 0.3, -0.28], "images_cell_moment_muB": [1.0, 1.0, 1.0, 1.0, 1.0, 1.0, 1.0, 1.0, 1.0]}, {"minimum_eV": -0.28, "height_A": -2.08, "nearest_neighbours_A": {"S": [2.35, 2.38, 2.39], "Zr": [2.92, 2.93, 2.99]}}, {"hop": "climbed", "top_eV": 1.13, "images_height_A": [-2.08, -1.87, -1.57, -1.22, -1.28, -1.53, -1.67, -1.66, -1.61], "images_eV": [-0.28, -0.04, 0.57, 0.65, 0.92, 1.13, 0.55, 0.15, -0.1], "images_cell_moment_muB": [1.0, 1.0, 1.0, 1.0, 1.0, 1.0, 1.0, 1.0, 1.0]}, {"minimum_eV": -0.13, "height_A": -1.61, "nearest_neighbours_A": {"S": [2.52, 2.55, 2.56, 2.67], "Zr": [2.74, 2.8, 3.33]}}, {"hop": "climbed", "top_eV": 0.25, "images_height_A": [-1.61, -1.63, -1.7, -1.91, -2.06], "images_eV": [-0.1, -0.12, 0.03, 0.25, 0.04], "images_cell_moment_muB": [1.0, 1.0, 1.0, 1.0, 3.0]}, {"minimum_eV": 0.04, "height_A": -2.06, "nearest_neighbours_A": {"S": [2.38, 2.44, 2.64], "Zr": [2.81, 2.86, 3.26]}}, {"hop": "climbed", "top_eV": 0.25, "images_height_A": [-2.06, -2.06, -2.07, -2.06, -2.01], "images_eV": [0.04, 0.12, 0.25, 0.1, 0.0], "images_cell_moment_muB": [3.0, 3.0, 3.0, 3.0, 1.0]}, {"minimum_eV": 0.0, "height_A": -2.01, "nearest_neighbours_A": {"S": [2.42, 2.47, 2.63], "Zr": [2.72, 2.88, 3.26]}}], "crosses_this_far_from_the_axis_A": 0.7, "higher_paths_tops_eV": [1.58, 1.58]}, "structures": {"about": "Cartesian positions in Å, from r²SCAN+rVV10, of the guest and of 24 of the sheet's atoms about its way.", "cell": [[14.714, 0.0, 0.0], [-7.357, 12.742, 0.0], [0.0, 0.0, 17.0]], "empty": ["Zr -1.08 1.88 0.00", "Zr -2.81 4.87 0.00", "S -0.90 3.76 1.49", "S -2.80 2.66 -1.49", "Zr 1.08 -1.88 0.00", "S 2.80 -2.66 1.49", "S 0.90 -3.76 -1.49", "Zr 3.03 1.75 -0.27", "S 4.54 0.57 1.35", "S 2.62 -0.50 -1.39", "Zr 0.93 4.80 -0.05", "S 2.76 3.65 1.35", "S 0.88 2.52 -1.39", "S -0.93 5.82 -1.49", "Zr 4.62 -1.59 -0.05", "S 4.75 2.74 -1.58", "S -4.75 -2.74 1.58", "Zr -4.62 1.59 0.05", "S -2.62 0.50 1.38", "S -4.54 -0.57 -1.35", "Zr -0.93 -4.80 0.05", "Zr -3.03 -1.75 0.27", "S -0.88 -2.52 1.39", "S -2.76 -3.65 -1.35"], "landing_from_above": ["Nb 0.68 1.95 1.51", "Zr -0.71 2.12 -0.82", "Zr -2.78 4.79 -0.17", "S -1.03 3.64 1.21", "S -2.98 2.77 -1.77", "Zr 0.94 -1.63 0.36", "S 2.80 -2.60 1.64", "S 0.77 -3.60 -1.14", "Zr 2.68 1.62 -0.53", "S 4.38 0.58 1.28", "S 2.55 -0.72 -1.42", "Zr 0.91 4.74 -0.16", "S 2.62 3.47 1.34", "S 1.20 2.96 -2.14", "S -0.95 5.97 -1.57", "Zr 4.58 -1.59 0.00", "S 4.72 2.79 -1.58", "S -4.72 -2.69 1.76", "Zr -4.84 1.79 -0.30", "S -0.99 0.09 0.68", "S -4.29 -0.57 -1.07", "Zr -0.96 -4.87 0.37", "Zr -2.83 -1.87 0.52", "S -0.89 -2.83 1.87", "S -2.74 -3.66 -1.08"], "deepest_minimum": ["Nb 0.96 0.53 -2.17", "Zr -0.82 1.83 -0.26", "Zr -2.83 4.84 0.12", "S -0.94 3.60 1.47", "S -2.82 2.67 -1.42", "Zr 0.91 -1.68 -0.15", "S 2.66 -2.57 1.51", "S 0.88 -3.76 -1.43", "Zr 2.79 1.65 -0.17", "S 4.44 0.58 1.50", "S 2.90 -0.64 -1.54", "Zr 0.90 4.81 0.10", "S 2.67 3.62 1.48", "S 0.92 2.87 -1.68", "S -0.98 5.88 -1.33", "Zr 4.56 -1.58 0.14", "S 4.58 2.74 -1.46", "S -4.53 -2.59 1.51", "Zr -4.93 1.78 -0.16", "S -1.05 -0.50 -1.44", "S -4.55 -0.46 -1.27", "Zr -0.92 -4.84 0.18", "Zr -2.78 -1.87 -0.11", "S -0.94 -2.50 1.46", "S -2.78 -3.84 -1.43"], "top_of_the_path": ["Nb 0.33 0.65 -0.15", "Zr -1.25 2.85 -1.30", "Zr -2.97 4.87 -0.03", "S -0.94 3.50 1.11", "S -3.49 3.21 -2.21", "Zr 1.04 -2.02 0.76", "S 3.04 -2.79 1.94", "S 0.89 -3.62 -1.07", "Zr 3.09 1.74 0.19", "S 4.75 0.53 1.63", "S 2.43 -0.56 -0.82", "Zr 1.02 4.72 0.10", "S 2.81 3.72 1.66", "S 1.24 2.58 -1.48", "S -0.91 5.61 -1.51", "Zr 4.59 -1.66 0.23", "S 4.70 2.69 -1.34", "S -4.63 -2.62 1.37", "Zr -4.56 1.63 -0.56", "S -2.10 0.72 -0.06", "S -4.63 -0.72 -1.66", "Zr -0.93 -4.83 0.30", "Zr -2.89 -1.75 -0.07", "S -1.18 -2.62 1.68", "S -2.68 -3.77 -1.40"]}, "run_times": ["relaxation with r²SCAN+rVV10 in our DFT code (3 atoms): 7 s on 8 vCPUs (AMD EPYC).", "starting structures, relaxed by the learned potential PET-MAD-S 1.6 (46 atoms): 48 s on 4 vCPUs (AMD EPYC).", "r²SCAN+rVV10 relaxations in our DFT code, with searches for lower electronic states, 31 runs (46 to 47 atoms): 113 to 778 s each on 16 vCPUs (AMD EPYC, AMD EPYC 9755, Intel Xeon).", "a search for resting places and paths, by the learned potential PET-MAD-S 1.6 (47 atoms): 944 s on 8 vCPUs (Intel Xeon).", "r²SCAN+rVV10 climbing elastic band in our DFT code, with a search for lower electronic states at its top, 10 runs (47 atoms): 431 to 2,369 s each on 16 vCPUs (AMD EPYC, AMD EPYC 9755, Intel Xeon).", "single points in our DFT code, with searches for lower electronic states, by r²SCAN+rVV10, rev-vdW-DF2, RPBE, 5 runs (1 to 47 atoms): 87 to 534 s each on 16 vCPUs (AMD EPYC, AMD EPYC 9755).", "HSE06+rVV10 single point in our DFT code, started from r²SCAN+rVV10's, with searches for lower electronic states, 3 runs (47 atoms): 25 to 43 s each on one H100.", "single points in our DFT code, with searches for lower electronic states, by r²SCAN+rVV10 (46 atoms): 197 s on 16 vCPUs (AMD EPYC).", "HSE06+rVV10 single point in our DFT code, started from r²SCAN+rVV10's, with searches for lower electronic states, 2 runs (1 to 46 atoms): 16 to 54 s each on one H200.", "r²SCAN+rVV10 relaxation of the solid metal in our DFT code (1 atoms): 13 s on 8 vCPUs (AMD EPYC)."]}